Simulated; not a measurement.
{"formula": "C4H10CuN12", "space_group": "P2_1/c", "property": "refractive index and optical absorption", "method": {"name": "r²SCAN+rVV10 by independent particles, moved to HSE06's gap, without excitons, local fields, phonons or spin–orbit coupling", "program": "dft", "known_error": "We have no test on magnets, and in our tests on 54 other crystals with direct gaps over 1.2 eV, it missed the refractive index measured below the gap by 3% on average."}, "notes": ["In a magnet one shift for all transitions is crude, and those within an ion's own shell, which colour many such crystals, are missing. Local fields, which are strong in a molecule or a molecular ion, would lower the index most along its bonds, and can halve the birefringence.", "The onsets share the error of HSE06's gap. In our tests on 44 magnetic insulators of 3d metals, HSE06 missed the measured gap, mostly an edge of absorption, by 0.7 eV on average, and was usually too wide.", "Coordinates of k are in the reciprocal axes of the conventional cell.", "The remaining notes are on the crystal's structure and ground state.", "Without a U, the gap in r²SCAN+rVV10 of a compound with moments on an open d shell can be several times too narrow.", "r²SCAN+rVV10 can choose the wrong magnetic order, or give one to a crystal that really has none."], "caution": "The crystal's structure or ground state is in some doubt; see the notes after the results.", "values": {"refractive_index_at_long_wavelengths": 1.75, "electronic_permittivity": 3.06, "refractive_index_at_589_nm": 1.78, "refractive_index_at_589_nm_by_polarisation": {"at 21° from c": 1.61, "along b": 1.85, "at 22° from a": 1.86}, "birefringence_at_long_wavelengths": 0.241, "birefringence_at_589_nm": 0.253, "abbe_number": 35, "onset_of_direct_absorption_at_1_per_μm_eV": 3.58, "onset_above_band_gap_eV": 0.09, "onset_of_direct_absorption_at_10_per_μm_eV": 5.21, "direct_absorption_at_589_nm_per_μm": 0, "efficiency_of_an_ideal_solar_cell_0.5_μm_thick_by_direct_absorption_percent": 0.8}, "structure": {"cell": {"a": 6.148, "b": 9.767, "c": 7.637, "beta": 91.58}, "sites": [["Cu", "2a", 0, 0, 0], ["C", "4e", 0.0375, 0.2466, 0.6582], ["C", "4e", 0.252, 0.6103, 0.9762], ["N", "4e", 0.1565, 0.1514, 0.7404], ["N", "4e", 0.1491, 0.1371, 0.1405], ["N", "4e", 0.1773, 0.7376, 0.8953], ["N", "4e", 0.2465, 0.6402, 0.4861], ["N", "4e", 0.3508, 0.2138, 0.772], ["N", "4e", 0.3474, 0.1614, 0.2132], ["H", "4e", 0.1946, 0.5993, 0.1098], ["H", "4e", 0.1894, 0.5257, 0.8973], ["H", "4e", 0.3071, 0.6677, 0.6078], ["H", "4e", 0.3781, 0.6049, 0.4192], ["H", "4e", 0.4287, 0.6083, 0.9774]], "relaxed_in": "r²SCAN+rVV10", "starting_structure": "a measured one from the Crystallography Open Database"}, "ground_state": {"method": "r²SCAN+rVV10", "program": "dft", "energy_above_hull_meV_per_atom": 300, "magnetic_order": "ferromagnetic", "kind_of_order_is_decided_in_this_method": false}, "notes_on_the_results": {"notes": ["Every transition is moved up by 1.67 eV, which makes the least direct gap 3.58 eV, as in HSE06. The band gap in HSE06 is 3.50 eV, and without a phonon or the flip of a spin nothing is absorbed between the two.", "The transition across r²SCAN+rVV10's least direct gap, at the zone-boundary point k = (0.5, 0, 0), is weak: its Kane energy 2|p|²/m is 0.11 eV, as a mean over polarisations. The first transition at that point whose mean Kane energy is 1 eV or more lies 2.77 eV higher.", "The polarisations' onsets lie close together: their spread, from where one reaches 1 per μm to where all do, is 0.05 eV.", "Up to 11 eV, the mean ε₂, smoothed by 0.1 eV, has peaks of 0.77 at 5.3 eV, 2.5 at 6.4 eV, 3.9 at 7.6 eV and 2.3 at 8.8 eV.", "The remaining notes are on the crystal's structure and ground state.", "The magnetic order is undecided, since the lowest states are too close to rank with confidence.", "The gap depends on the order: in r²SCAN+rVV10 and on the same k-points, another state, with opposed spins and no net moment, has a gap that is 0.12 eV wider."]}, "run_times": {"this_property": ["HSE06 single point with band energies (54 atoms, 24 k-points, bands at 8 k-points, spin-polarised): 88 s on 16 vCPUs (Intel Xeon).", "r²SCAN+rVV10 single point with independent-particle optics (54 atoms, 96 k-points, 48-point k-mesh for the optics, 226 bands, k·p interpolation between the k-points, spin-polarised): 91 s on 16 vCPUs (Intel Xeon).", "r²SCAN+rVV10 single point with independent-particle optics (54 atoms, 96 k-points, 1 k-point for the optics, 68 empty bands, spin-polarised): 3.7 min on 16 vCPUs (Intel Xeon).", "Together these used 1.8 vCPU-hours."]}}